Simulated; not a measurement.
{"formula": "NaNO2", "space_group": "Imm2", "property": "the elastic constants, and the bulk, shear and Young's moduli", "method": {"name": "small strains, starting from the crystal as relaxed in r²SCAN+rVV10", "program": "our DFT code", "run_in": "r²SCAN+rVV10", "as_run": ["Our DFT code strained the relaxed crystal, in r²SCAN+rVV10."], "by_quantity": ["bulk modulus: r²SCAN+rVV10, Hill's mean"], "in_general": "The cell is strained slightly along each independent direction, its atoms are relaxed, and the elastic constants are read from the stresses, in the ground state's own method and magnetic order. The moduli are Hill's means for a dense polycrystal at 0 K. They say how a perfect crystal gives at first, and nothing of when it yields or breaks. Our DFT code, VASP or ABINIT gives the forces and stresses, and our own scripts fit the constants to them. Outside our DFT code they also relax the atoms, and they correct VASP's stress for its cutoff."}, "notes": ["Our DFT code strained the relaxed crystal, in r²SCAN+rVV10."], "caution": "Some of these results are doubtful; see the notes after them.", "structure": {"cell": {"a": 3.426, "b": 5.375, "c": 5.473}, "sites": [["Na", "2a", 0, 0, 0], ["N", "2a", 0, 0, 0.4641], ["O", "4d", 0, 0.1964, 0.5888]], "relaxed_in": "r²SCAN+rVV10", "starting_structure": "a measured one from the Crystallography Open Database"}, "values": {"bulk_modulus_in_GPa": 33, "shear_modulus_in_GPa": 13, "Young's_modulus_in_GPa": 35}, "notes_on_the_results": {"notes": ["Elastic constants in GPa (atoms relaxed under strains of about 1%, x along a and y in the plane of a and b): C₁₁ = 41.3, C₁₂ = 29.0, C₁₃ = 11.6, C₂₂ = 87.4, C₂₃ = 15.6, C₃₃ = 79.2, C₄₄ = 16.2, C₅₅ = 4.6, C₆₆ = 9.0.", "A polycrystal, by Hill's mean: bulk modulus 33.5 GPa, shear modulus 13.2 GPa, Young's modulus 34.9 GPa, Poisson's ratio 0.33. The crystal is so anisotropic that the mean is only a rough guide, since Reuss's and Voigt's bounds put the shear modulus between 10.2 and 16.1 GPa."]}, "run_times": {"this_calculation": ["Our DFT code, r²SCAN+rVV10 relaxation in a fixed cell for the elastic constants, 7 runs (4 atoms, 384 k-points): from 6 s (1 step) to 44 s (5 steps) on 4 vCPUs, summing to 2.8 min."]}}